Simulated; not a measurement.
{"formula": "Ba3ZnNb2O9", "space_group": "P-3m1", "property": "point defect", "of": {"defect": "O vacancy", "site": ["O", "6i", 0.1722, 0.8278, 0.6757]}, "method": {"name": "DD-RSH-CAM supercell at one k-point, with the atoms held where r²SCAN left them after a search in PBEsol, and corrected for its size", "program": "VASP 6.6.1, with our DFT code for the band gap and the permittivities, and pydefect 0.10.1 for the correction", "known_error": "Seven anion vacancies' levels were 0.2 eV from measured ones on average."}, "notes": ["VASP then ran DD-RSH-CAM on four of the defect's structures and on the perfect cell, with the atoms held. Those are the states that were stable in r²SCAN or might become so, and the hybrid hasn't tested any other charge. The valence-band top is the perfect cell's highest level, moved by r²SCAN's step from its k-point to the true top, and the gap of 5.4 eV is DD-RSH-CAM's by our DFT code. DD-RSH-CAM's share of exact exchange falls from 100% at short range to 21% at long range, which is the inverse of the crystal's electronic permittivity, and is half way between at 0.3 Å. Where a band edge is made of d levels whose shell isn't full, DD-RSH-CAM's gap can be far too wide: by 1 to 3 eV in the monoxides from MnO to NiO (Liu et al., 2020, J. Phys.: Condens. Matter 32, 015502). In our tests it is 0.7 eV too wide in TiO₂, whose shell is empty, and in LiCoO₂, whose cobalt has no moment, it is 6.5 eV where HSE06 gives 4.2.", "The remaining notes are on the crystal's structure and ground state.", "In a wide-gap oxide of Ti, V, Nb, Ta, Mo or W, the gap in r²SCAN is typically 0 to 15% below the measured edge of absorption, by our tests."], "caution": "Some of these results are doubtful; see the notes after them.", "structure": {"cell": {"a": 5.789, "c": 7.11}, "sites": [["Ba", "1a", 0, 0, 0], ["Ba", "2d", "1/3", "2/3", 0.3352], ["Zn", "1b", 0, 0, 0.5], ["Nb", "2d", "1/3", "2/3", 0.8227], ["O", "3e", 0.5, 0, 0], ["O", "6i", 0.1722, 0.8278, 0.6757]], "relaxed_in": "r²SCAN", "starting_structure": "a calculated one from the Materials Project"}, "values": {"host_band_gap_eV": 5.37, "stable_charges": [2, 1, 0], "further_charges_may_be_stable": true, "transition_levels": [{"charges": "+2/+1", "above_valence_band_eV": 4.3, "below_conduction_band_eV": 1.07}, {"charges": "+1/0", "above_valence_band_eV": 4.6, "below_conduction_band_eV": 0.77}]}, "ground_state": {"method": "r²SCAN", "program": "our DFT code", "energy_above_hull_meV_per_atom": 0, "magnetic_order": "none"}, "notes_on_the_results": {"notes": ["Charges from +2 to 0 were calculated, in a supercell of 90 atoms whose images lie 10.0 Å apart. There, at one mean-value k-point, away from Γ, VASP relaxed eight defect structures with PBEsol, and then, with r²SCAN, the best at each charge that the defect held. A relaxation stops, often at its first step in the second functional, once it is predicted to gain under 4 meV more in the first or 8 meV in the second, and that gain is counted. One that runs out of steps may have up to 50 meV left. The size correction (after Kumagai and Oba) uses a static permittivity of 36 to 60 by axis. Of two sites it is on the one that is lowest at a charge of +2, by 0.62 eV in PBEsol. Its other charges were started only there, and on another site its levels may differ.", "As the Fermi level rises through the gap, the defect's charge goes from +2 to +1, then 0. (+2/+1) lies 4.30 eV above the valence-band top and 1.07 eV below the conduction-band bottom. (+1/0) lies 4.60 eV above the valence-band top and 0.77 eV below the conduction-band bottom. No negative state was found to be stable in the gap.", "Counting from the valence-band top, the study from r²SCAN's energies, in HSE06's gap of 4.4 eV, has (+2/+1) at 3.63 eV; (+1/0) at 3.80 eV. That puts (+2/+1) 0.72 eV and (+1/0) 0.55 eV below HSE06's conduction-band bottom.", "At a charge of +2, its nearest Nb (at first 1.92 Å away) moves about 0.25 Å outwards, and its nearest Zn (at first 2.13 Å away) moves about 0.2 Å outwards. At a charge of +1, with one unpaired electron and 62% of the atoms' spin on one Nb, its nearest Nb (at first 1.92 Å away) moves about 0.15 Å outwards, and its nearest Zn (at first 2.13 Å away) moves about 0.15 Å outwards. At a charge of 0, its nearest Nb (at first 1.92 Å away) moves about 0.05 Å outwards, and its nearest Zn (at first 2.13 Å away) moves about 0.75 Å inwards.", "At a charge of +2, DD-RSH-CAM leaves a force of 0.8 eV/Å, net of any in the perfect cell, on an atom, so that state might gain up to some tenths of an eV by relaxing.", "No run was made at a negative charge, since the search stops where PBEsol shows no level of the defect's own for more electrons, so such a state isn't ruled out."]}, "run_times": {"this_property": ["Our DFT code, r²SCAN DFPT permittivity and Born charges with their ground state (15 atoms, 4×4×4 k-mesh, further k-points of its own for the field's response): 10 s on 16 vCPUs (AMD EPYC).", "Our DFT code, RPA@r²SCAN dielectric matrix at one q-point with its ground state (15 atoms, 9 k-points, 861 empty bands, 150 eV screening cutoff): 17 s on 16 vCPUs (AMD EPYC).", "Our DFT code, DD-RSH-CAM single point (15 atoms, 36 k-points): 28 s on 16 vCPUs (AMD EPYC).", "Our DFT code, DD-RSH-CAM's screened stand-in single point with band energies (15 atoms, 36 k-points, bands at 2 k-points): 46 s on 16 vCPUs (AMD EPYC).", "Our DFT code, r²SCAN single point (15 atoms, 4×4×4 k-mesh): 7 s on 4 vCPUs (AMD EPYC).", "Our DFT code, HSE06 single point with band energies (15 atoms, 36 k-points, bands at 2 k-points): 39 s on 16 vCPUs (AMD EPYC).", "Our DFT code, r²SCAN single point with band energies (15 atoms, 100 k-points, bands at 4 k-points): 12 s on 4 vCPUs (AMD EPYC).", "Our DFT code, r²SCAN DFPT Γ-point phonons, permittivity and Born charges with their ground state (15 atoms, 4×4×4 k-mesh, further k-points of its own for the field's response): 24 s on 16 vCPUs (AMD EPYC).", "pydefect, finite-size charge corrections, 13 runs: 2 to 5 s each on 4 vCPUs, summing to 43 s.", "Its runs, timed or not, include those on the perfect crystal, and the semilocal search for the defect's structures."]}}